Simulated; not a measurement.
{"material": "amorphous Al₃₂Ge₇Te₆₁ oxide", "nominal_atomic_percent": {"Al": 11.27, "Ge": 2.46, "O": 64.79, "Te": 21.48}, "how_its_cells_were_made": "The learned potential PET-MAD-S 1.6 cooled 6 melts of about 100 atoms (starting temperature 3100 to 3400 K) at 69 to 75 K/ps, with its pressure corrected to DFT's, to 45% of their starting temperature, and then to 300 K in a few ps. VASP, in r²SCAN+rVV10 without spin, then relaxed each glass's atoms and volume at 0 K. Springs kept the hot anions from pairing. So fast a quench leaves more disorder than a real glass has, and the composition may really crystallise or unmix.", "cell": "Number 5 of 6. One cell's values scatter about the glass's.", "atoms_in_the_cell": {"Al": 10, "Ge": 3, "O": 63, "Te": 21}, "structure": {"method": "A learned potential's quench, last relaxed in r²SCAN+rVV10 by our DFT code.", "cubic_cell_side_angstrom": 11.415, "positions_angstrom": {"Al": [[2.62, 11.0, 0.6], [4.22, 3.04, 3.36], [1.22, 2.59, 3.97], [5.44, 5.45, 10.4], [5.79, 3.61, 8.01], [2.63, 5.11, 5.11], [10.36, 7.46, 4.04], [10.13, 4.03, 9.22], [7.78, 7.33, 9.11], [8.46, 2.12, 2.1]], "Ge": [[10.63, 4.41, 2.77], [5.53, 9.47, 9.38], [5.59, 4.84, 5.16]], "O": [[3.48, 8.17, 1.95], [4.14, 5.51, 5.91], [5.34, 4.35, 3.55], [7.44, 1.34, 10.47], [0.42, 4.05, 9.54], [7.19, 10.98, 1.51], [6.8, 8.94, 5.64], [0.23, 9.23, 9.59], [9.36, 4.83, 10.59], [6.95, 8.79, 8.65], [1.43, 0.01, 8.29], [1.36, 5.27, 6.3], [5.27, 1.93, 8.23], [8.5, 1.69, 3.81], [2.7, 3.57, 4.22], [1.18, 1.48, 5.33], [1.93, 6.74, 8.52], [4.82, 10.59, 8.24], [6.76, 2.29, 1.76], [10.13, 11.01, 7.77], [9.53, 6.93, 5.77], [1.4, 10.2, 1.57], [6.52, 6.37, 5.13], [2.45, 7.95, 6.26], [4.23, 11.22, 1.36], [4.45, 8.25, 4.66], [5.73, 10.53, 3.46], [8.23, 11.12, 5.64], [7.47, 3.42, 8.62], [0.54, 10.47, 4.27], [7.63, 6.38, 7.64], [4.94, 4.83, 8.89], [2.41, 3.68, 11.24], [0.5, 7.51, 4.92], [7.02, 6.34, 10.41], [3.08, 10.0, 10.66], [9.37, 7.85, 9.56], [3.38, 0.72, 6.69], [2.05, 7.53, 10.94], [4.46, 6.25, 0.17], [3.2, 10.93, 4.47], [4.46, 8.04, 9.47], [6.24, 3.78, 6.33], [2.02, 1.08, 11.35], [0.6, 4.39, 1.7], [2.61, 2.74, 8.4], [11.2, 8.32, 2.62], [1.42, 1.86, 2.39], [11.07, 3.37, 4.13], [9.07, 7.1, 0.75], [6.06, 10.13, 10.91], [6.04, 4.05, 11.32], [8.81, 2.29, 6.52], [4.09, 2.83, 1.66], [10.09, 9.61, 0.42], [2.55, 6.3, 3.82], [9.79, 2.29, 9.13], [9.26, 3.68, 1.89], [9.33, 8.98, 4.34], [10.01, 5.03, 7.77], [9.27, 0.96, 1.03], [10.0, 5.92, 3.3], [4.85, 1.7, 4.25]], "Te": [[5.43, 7.63, 6.12], [8.2, 5.47, 0.46], [3.7, 0.92, 8.57], [2.26, 4.29, 9.38], [11.27, 11.12, 9.23], [5.54, 9.91, 1.59], [5.01, 0.01, 4.94], [2.89, 6.68, 1.05], [8.64, 9.26, 6.06], [8.14, 1.68, 8.46], [8.72, 5.38, 6.47], [8.24, 11.23, 11.34], [10.55, 7.99, 11.01], [2.36, 8.12, 4.26], [2.59, 8.62, 9.42], [0.99, 2.56, 0.65], [9.51, 1.13, 5.25], [0.85, 6.97, 6.94], [1.74, 11.2, 5.78], [5.44, 2.36, 0.46], [11.2, 10.19, 2.49]]}}, "density": {"method": "The volume that VASP's r²SCAN+rVV10 gave after the learned potential's quench.", "known_error": "It was 4% from the measured density (root mean square) in 45 oxide glasses and dense films.", "g_per_cm3": 4.66}, "thermal_conductivity": {"method": "Calculated by the harmonic theory of Allen and Feldman, in r²SCAN+rVV10 without spin, by our plane-wave PAW DFT code. That relaxed the cell's atoms again at its volume, to 0.003 eV/Å, and found its force constants by perturbation theory, at 500 eV and Γ. They were interpolated to 4×4×4 wavevectors, with the long-ranged forces of the Born charges. A mode's diffusivity sums its couplings to the others by the heat flux, and we gave that sum's delta function a Gaussian's standard deviation of 1.1 meV, which is four spacings of the lower half of the modes. The modes have Bose–Einstein statistics, and the structure is frozen at every temperature. Anharmonicity, the long free paths of sound waves, any electrons' heat and a film's interfaces are left out.", "known_error": "It usually reads low, and it failed its check on films. For about 55 bulk oxide glasses at room temperature, it gave a median 0.8 of the measured value, and 0.65 to 1.1 for eight in ten. About a quarter of those were measured as diffusivities, which we multiplied by our own heat capacities. For 19 oxide and nitride films the median was 0.8 too, but that range was 0.5 to 1.6, and it predicted the changes between one laboratory's films no better than assuming none. In–Zn and In–Ga–Zn oxides read 0.45 to 0.75, and no oxide of Hf or Zr could be checked. Other temperatures are nearly unchecked, and the cold values can be much lower still, as Si₃N₄'s was at 100 K.", "at_300_k_w_per_m_k": 0.554, "along_x_y_and_z_at_300_k_w_per_m_k": [0.528, 0.551, 0.583], "by_temperature_w_per_m_k": {"100 K": 0.336, "150 K": 0.425, "200 K": 0.484, "250 K": 0.524, "300 K": 0.554, "400 K": 0.592, "500 K": 0.614, "600 K": 0.628}}, "dielectric_response": {"method": "Perturbation theory in r²SCAN+rVV10 by our DFT code, on a shifted 2×2×2 mesh, with the ions' part from the harmonic modes at Γ. One soft mode can dominate that part in a cell.", "known_error": "These weren't themselves checked against measurements. In 356 oxide cells both constants were a median 2% above those of a method in VASP, whose static constant erred by about 25% against measured oxides. That one was 1.6 to 1.8 times too high for five of nine films with much La or Zr, and only 0.4 to 0.6 of the four highest measured constants, those of Nb₂O₅, SrTa₂O₆, LaLuO₃ and a bismuth borate.", "electronic_dielectric_constant": 3.71, "static_dielectric_constant": 15.1, "mean_born_charges_e": {"Al": 3.05, "Ge": 3.3, "O": -1.99, "Te": 4.05}}, "run_times": ["r²SCAN+rVV10 relaxation, perturbation theory with a field and Allen–Feldman sums in our DFT code (97 atoms): 629 s on 16 vCPUs (AMD EPYC)."]}